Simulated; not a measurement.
{"fragment": "CH3C(O)CHC(CH2)O", "formula": "C5H6O2", "covered_by": "Si*, 24 in the cell, or 15.3 a nm²", "face": "IrSi(011)", "about": "Part of a network of reactions for the thermal atomic layer deposition of IrSi on itself. The slab was cut from the crystal at rev-vdW-DF2's lattice (a = 5.556, b = 3.295, c = 6.265 Å), and is 7.4 Å thick, with its lowest 50% of atoms held and Si outermost. In rev-vdW-DF2 it had the lowest surface energy, by only 1 to 3%, of 38 endings of 9 low-index faces that aren't polar, each in its smallest cell, at chemical potentials midway between those of the film's equilibria with its two neighbouring solids. In rev-vdW-DF2's tests of this slab with Cl, CO and an adatom, a finer k-mesh than the energies' moved an energy of adsorption by up to 0.03 eV (1.6%), and more held layers by 0.07 eV (4.1%), where the percentages are of those energies' mean size.", "method": "Plane-wave PAW DFT in our DFT code. rev-vdW-DF2 made the structures and vibrations, from starts that learned potentials proposed, and r²SCAN+rVV10, optB88-vdW and RPBE are single points on those structures. optB88-vdW is close kin to rev-vdW-DF2, so their agreement shows little. RPBE has no dispersion, so it binds large fragments too weakly, to the slab and to each other. A star marks what is adsorbed. Energies are electronic, with no zero-point energy unless they say so. PET-MAD ran with D3 dispersion. The slab is Ir48Si48, with its lowest 48 atoms held, in a cell of 1.57 nm² by 27.5 Å, with a dipole correction. Its k-mesh is 2×2 shifted for structures and 2×2 shifted for energies, which are extrapolated from a Gaussian smearing of 0.2 eV. Each energy had a search for lower electronic states. rev-vdW-DF2's also tested for a magnet, and the other methods have spin only where it found one. In a bond or a structure the slab's atoms are marked (s) and the layer's (l), and z is from the slab's highest atom under the layer alone. Atoms count as bonded within 1.22 times the sum of their covalent radii plus 0.1 Å, and hollows of different stacking aren't told apart. Wavenumbers are with the slab held still, so by the reduced mass the stretch of a bond to one of its atoms is too low, by up to about half where that atom is much the lighter. The layer is held still too, so the stretch of a heavy atom's bond to one of its light atoms can be several times too low. The layer serves as the surface. Its atoms stay near their places in the lowest arrangement found in which all touch the slab, and none of the slab's moves by over about 1.8 Å. Each energy is taken against that layer alone. Whatever the equation names is added to the whole layer. Whether such a layer would form, or last at a process's temperature, isn't tested here.", "the_layer_alone_in_rev-vdW-DF2": {"copies_by_their_bonds": {"Si to 2 Ir and 1 Si": 7, "Si to 1 Si": 7, "Si to 1 Ir and 1 Si": 6, "Si to 1 Ir and 2 Si": 3, "Si to 2 Ir": 1}, "contacts_of_bonding_length_between_copies": {"Si–Si": 36}}, "known_errors": ["Against 9 binding energies of H, O and small molecules on Ru, Rh and Ir, derived from measurements, the mean absolute error was 0.33 eV (29% of the mean size) in rev-vdW-DF2, 0.49 (43%) in r²SCAN+rVV10, 0.33 (29%) in optB88-vdW and 0.29 (25%) in RPBE. In rev-vdW-DF2, all of them were too strong. RPBE's error is mostly that of NH₃ and two alkanes, which it binds too weakly or not at all. In rev-vdW-DF2, 7 differences between them of over 0.2 eV (0.61 on average) were 25% off, and 100% had the right sign. So rev-vdW-DF2 missed our pass mark (0.2 eV and 25%, with differences under 50% off and 85% right in sign). Trends between faces are barely tested. No measured case had a halogen, a precursor or a large ligand, or was on Mo or a compound.", "That check is of clean faces. Among spectators only two values were checked, water's binding among O on Ru and CO's barrier to burning among O on Rh (with 0.44 of a layer, against the measured 0.5), and the mean absolute error was 0.18 eV (20% of the mean size) in rev-vdW-DF2, 0.33 (37%) in r²SCAN+rVV10, 0.18 (21%) in optB88-vdW and 0.27 (30%) in RPBE. These are too few for a pass.", "A lower arrangement may exist. A fragment that is no step's reactant has seldom had such a start.", "Of 161 random states and tops on covered faces, a search twice as long from another seed found one lower by over 0.1 eV for 29 (18%), by 1.12 eV at most, and only a higher one for 25. It found one for 1 of the 2 that had none.", "In 14 random cases with no spin in the narrower cells, VASP's r²SCAN+rVV10 gave the saddles' heights over their two ends within 0.008 eV of this program's on average (1.0% of their mean size), and 0.04 eV at worst."], "search": "The learned potential PET-MAD relaxed 112 starts, and then 96 changes to the lowest. Another learned potential relaxed the lowest again, with more starts. DFT relaxed 4 of the proposed structures.", "reaction": "5 CH4(g) + 2 H2O(g) → CH3C(O)CHC(CH2)O* + 9 H2(g)", "its_energy_eV": {"covered": {"rev-vdW-DF2": 3.5, "r²SCAN+rVV10": 4.01, "optB88-vdW": 3.26, "RPBE": 5.76, "range": "2.50 eV, 60% of their mean size (0.75 eV without RPBE)", "signs": "agree"}, "clean": {"rev-vdW-DF2": 3.51, "r²SCAN+rVV10": 3.74, "optB88-vdW": 3.55, "RPBE": 5.97}}, "rise_from_the_clean_face_eV": {"rev-vdW-DF2": -0.01, "r²SCAN+rVV10": 0.27, "optB88-vdW": -0.29, "RPBE": -0.22, "range": "0.56 eV, 284% of their mean size (0.56 eV without RPBE)", "signs": "differ"}, "in_rev-vdW-DF2": {"bonded": "C to 1 Si (×2); O to 1 Si (×2)", "bonded_on_the_clean_face": "C to 1 Si; C to 1 Ir (×3); O to 1 Si (×2)", "bonds_to_the_slab_Å": {"C1–Si(l)": [1.94], "O5–Si(l)": [1.75], "C8–Si(l)": [1.98], "O13–Si(l)": [1.68]}, "own_bonds_Å": {"C1–C4": 1.5, "C4–O5": 1.37, "C4–C6": 1.36, "C6–C8": 1.51, "C8–C9": 1.52, "C8–O13": 1.47}, "bader_charge_e": -2.77, "bader_charges_e": {"C1": -0.62, "C4": 0.51, "O5": -1.36, "C6": -0.06, "C8": -0.14, "C9": 0.03, "O13": -1.29}, "work_function_eV": {"the_layer_alone": 4.74, "with_it": 4.49}, "structure_Å": "C1 0.00 0.00 3.82; H2 0.49 0.77 4.45; H3 0.08 -0.97 4.35; C4 -1.45 0.36 3.64; O5 -2.30 -0.56 3.08; C6 -1.93 1.58 4.02; H7 -1.24 2.25 4.53; C8 -3.34 2.11 3.90; C9 -4.27 1.57 4.98; H10 -5.28 2.01 4.88; H11 -4.35 0.47 4.89; H12 -3.88 1.82 5.97; O13 -3.28 3.57 4.06; Si(l) 1.06 -0.21 2.21; Si(l) -2.15 -1.70 1.77; Si(l) -4.04 1.74 2.09; Si(l) -2.94 4.36 2.62"}, "doubts": ["Some of these results are doubtful; see the notes after them."], "notes_on_the_results": {"doubts": ["CH3C(O)CHC(CH2)O* moves an atom of the slab or the layer by 0.9 Å, so it doesn't simply lie on the face as that was cut.", "In rev-vdW-DF2 1 of 4 starts of CH3C(O)CHC(CH2)O* didn't stay as they were. The lowest of those moved an atom of the surface by 1.6 Å, 0.07 eV below the given state, which may be short-lived.", "The layer itself may not last. In rev-vdW-DF2 a structure of it in which a copy rose out of contact with the slab lay 0.23 eV lower, and was set aside."]}, "run_times": ["a search for a fragment's layers with the learned potential PET-MAD (132 atoms): 5,184 s on 16 vCPUs (AMD EPYC).", "anneals by molecular dynamics, and relaxations with a learned potential, and not DFT (120 atoms): 86 s on one shared H100.", "relaxations with a learned potential, and not DFT, 2 runs (120 to 133 atoms): 2 to 36 s each on one shared H100.", "rev-vdW-DF2 relaxation of a slab in our DFT code, 9 runs (120 to 133 atoms): 141 to 936 s each on 16 vCPUs (AMD EPYC, Intel Xeon).", "rev-vdW-DF2 single point on a slab in our DFT code, with a search for lower electronic states, 4 runs (120 to 133 atoms): 59 to 534 s each on 16 vCPUs (AMD EPYC, Intel Xeon).", "a search for a fragment's poses with the learned potential PET-MAD (133 atoms): 1,124 s on 16 vCPUs (Intel Xeon).", "r²SCAN+rVV10 single point on a slab in our DFT code, with a search for lower electronic states, 2 runs (120 to 133 atoms): 219 to 501 s each on 16 vCPUs (AMD EPYC, Intel Xeon).", "optB88-vdW single point on a slab in our DFT code, with a search for lower electronic states, 2 runs (120 to 133 atoms): 71 to 208 s each on 16 vCPUs (Intel Xeon).", "RPBE single point on a slab in our DFT code, with a search for lower electronic states, 2 runs (120 to 133 atoms): 60 to 157 s each on 16 vCPUs (Intel Xeon).", "rev-vdW-DF2 force constants of an adsorbate by finite differences in our DFT code, 3 runs (133 atoms): 868 to 1,225 s each on 16 vCPUs (AMD EPYC, Intel Xeon)."]}